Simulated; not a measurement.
{"formula": "CaCu2S2", "space_group": "P-3m1", "property": "self-trapping of a carrier as a small polaron", "of": {"carrier": "electron"}, "method": {"name": "r²SCAN supercell at one k-point, searched from several distortions in PBEsol, with the carrier's self-interaction avoided by taking its energy from an orbital of the distorted, neutral cell and its forces from a run with a twentieth of it", "program": "VASP 6.6.1, with our DFT code for the permittivities", "known_error": "In 34 cases in oxides and halides, of which only three were free holes, it agreed with measurement on whether a carrier traps itself."}, "notes": ["A starting distortion around a single atom was calculated for Ca and Cu, and for no other element.", "The remaining notes are on the crystal's structure and ground state.", "r²SCAN puts Cu's and Ag's filled d levels too high, so such a compound's gap is typically 0.6 to 1.1 eV too narrow, and can close."], "caution": "The crystal's structure or ground state is in some doubt; see the notes after the results.", "values": {"trapping_energy_eV": 0.0}, "structure": {"cell": {"a": 3.894, "c": 6.506}, "sites": [["Ca", "1a", 0, 0, 0], ["Cu", "2d", "1/3", "2/3", 0.3744], ["S", "2d", "1/3", "2/3", 0.7412]], "relaxed_in": "r²SCAN", "starting_structure": "a measured one from the Crystallography Open Database"}, "ground_state": {"method": "r²SCAN", "program": "our DFT code", "energy_above_hull_meV_per_atom": 17, "magnetic_order": "none"}, "notes_on_the_results": {"notes": ["The supercell has 60 atoms, and its images lie 10.1 Å apart. In that cell, at one mean-value k-point, away from Γ, VASP relaxed three starting distortions with PBEsol, in which none bound the electron, and then the likeliest of them with r²SCAN. In r²SCAN, at that k-point, the undistorted cell's lowest empty orbital is 43% on S, 33% on Cu and 24% on Ca, counting only what lies within spheres about the atoms, which would miss much of it if it is s-like.", "No self-trapped electron was found. From the likeliest starting structure it spread too far to count as localised in both functionals, even when the forces that it exerts on the atoms were artificially increased. So the trapping energy is given as 0. A large polaron, wider than the cell, isn't ruled out.", "The remaining notes are on the crystal's structure and ground state.", "Only estimates put some other structures of this formula higher, so one may still be lower. They rest partly on a stored DFT result in our DFT code's r²SCAN+rVV10, shifted by a fit to the scale of our DFT code's r²SCAN, and partly on a structure that a learned potential relaxed, and DFT didn't."]}, "run_times": {"this_property": ["Our DFT code, r²SCAN single point (5 atoms, 144 k-points): 5 s on 4 vCPUs (AMD EPYC).", "Our DFT code, r²SCAN DFPT Γ-point phonons, permittivity and Born charges with their ground state (5 atoms, 196 k-points, further k-points of its own for the field's response): 46 s on 4 vCPUs (AMD EPYC)."]}}